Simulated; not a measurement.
{"formula": "Na2BeSiO4", "space_group": "P2_1/c", "property": "point defect", "of": {"defect": "Be vacancy"}, "method": {"name": "HSE06 supercell at one k-point, with the atoms held where r²SCAN left them after a search in PBEsol, and corrected for its size", "program": "VASP 6.6.1, with our DFT code for the band gap and the permittivities, and pydefect 0.10.1 for the correction", "known_error": "This sort of defect wasn't checked systematically, but donors' levels deeper than 0.1 eV were 0.3 eV from measured ones on average, and anion vacancies' 0.5 eV; it binds localised holes less deeply than our study in r²SCAN, by up to 2 eV in the widest gaps."}, "notes": ["Charges from +4 to −2 were calculated, in a supercell of 128 atoms whose images lie 12.1 Å apart. There, at one mean-value k-point, away from Γ, VASP relaxed 52 defect structures with PBEsol, and then, with r²SCAN, the best at each charge that the defect held. A relaxation stops, often at its first step in the second functional, once it is predicted to gain under 4 meV more in the first or 8 meV in the second, and that gain is counted. One that runs out of steps may have up to 50 meV left. The size correction (after Kumagai and Oba) uses a static permittivity of 4.8 to 7.7 by axis.", "Only the nearest neighbours are listed, so longer bonds may be left out.", "The remaining notes are on the crystal's structure and ground state.", "The gap in r²SCAN is typically 20 to 30% too narrow, by our tests."], "caution": "Some of these results are doubtful; see the notes after them.", "structure": {"cell": {"a": 7.023, "b": 4.938, "c": 9.896, "beta": 90.03}, "sites": [["Na", "4e", 0.0015, 0.2097, 0.1102], ["Na", "4e", 0.2642, 0.6837, 0.1397], ["Be", "4e", 0.499, 0.6582, 0.412], ["Si", "4e", 0.278, 0.156, 0.3419], ["O", "4e", 0.0605, 0.2354, 0.3756], ["O", "4e", 0.3143, 0.6635, 0.8787], ["O", "4e", 0.3174, 0.207, 0.1807], ["O", "4e", 0.4385, 0.168, 0.9254]], "relaxed_in": "r²SCAN", "starting_structure": "a calculated one from the Materials Project"}, "values": {"host_band_gap_eV": 6.53, "stable_charges": null, "transition_levels": [{"charges": "+2/-1", "above_valence_band_eV": null, "below_conduction_band_eV": null}, {"charges": "-1/-2", "above_valence_band_eV": 2.24, "below_conduction_band_eV": 4.29}]}, "ground_state": {"method": "r²SCAN", "program": "our DFT code", "energy_above_hull_meV_per_atom": 0, "magnetic_order": "none"}, "notes_on_the_results": {"notes": ["VASP then ran HSE06 on three of the defect's structures and on the perfect cell, with the atoms held. Those are the states that were stable in r²SCAN or might become so, and the hybrid hasn't tested any other charge. The valence-band top is the perfect cell's highest level, moved by r²SCAN's step from its k-point to the true top, and the gap of 6.5 eV is HSE06's by our DFT code.", "As the Fermi level rises through the gap, the defect's charge seems to go from +2 to −1, then −2. (+2/−1) isn't settled: at a charge of +1, its electron might trap itself in so polar a crystal, and no distortion that would trap it was calculated. The charge of +2 may not be stable at all, since the state at a charge of 0 may lie lower. The charge of −1 may not be stable at all, since the state at a charge of +1 may lie lower. (−1/−2) lies 2.24 eV above the valence-band top and 4.29 eV below the conduction-band bottom.", "Counting from the valence-band top, the study from r²SCAN's energies, in the same gap, has (+2/−1) unsettled at 0.60 eV; (−1/−2) at 3.37 eV. That study's energy at a charge of −1 isn't plain r²SCAN's, whose self-interaction tends to spread a carrier. The trapped hole's energy is taken from its orbital, as calculated in the same structure without that carrier. Not all of that study's levels are settled.", "At a charge of −2, its 4 nearest O (at first 1.60 to 1.67 Å away) move about 0.3 Å outwards. At a charge of −1, with one unpaired electron and 92% of the atoms' spin on two O, its 4 nearest O (at first 1.60 to 1.67 Å away) move by 0.2 to 0.4 Å outwards. At a charge of +2, one O atom nearby moves 1.5 Å, into the empty site, and then has 2 O at 1.45 to 1.49 Å.", "At a charge of +2, HSE06 leaves a force of 1.4 eV/Å, net of any in the perfect cell, on an atom, so that state might gain up to some tenths of an eV by relaxing. With self-interaction taken out, the study in r²SCAN traps a hole 3.37 eV from the valence-band top, at a charge of −1. Methods can differ by half an eV or more on such a carrier, even on one structure.", "At a charge of +4 at least one starting structure didn't settle, or rearranged the whole cell, and is left out. At a charge of 0 or above, the vacancy's holes can bond the anions around it in many ways. So further starting structures brought those anions together, or moved one towards the empty site. The most promising new structures, if any, were also relaxed in r²SCAN, and count where it finds them clearly lower. A still lower one isn't ruled out.", "These further numbers aren't settled. By HSE06's own states, at +2, −1 and −2, (+2/−1) lies 1.03 eV above the valence-band top.", "HSE06 often makes so wide a gap too narrow, by a few tenths of an eV or, in the widest, by over 2 eV, so levels may lie further from one edge or both than is given, and one just inside the true gap may be missed."]}, "run_times": {"this_property": ["Our DFT code, r²SCAN single point (32 atoms, 32 k-points): 15 s on 4 vCPUs (Intel Xeon 6975P-C).", "Our DFT code, HSE06 single point with band energies (32 atoms, 18 k-points, bands at 1 k-point): 2.2 min on 16 vCPUs (Intel Xeon).", "Our DFT code, r²SCAN single point with band energies (32 atoms, 72 k-points, bands at 4 k-points): 41 s on 4 vCPUs (Intel Xeon Platinum 8488C).", "Our DFT code, r²SCAN DFPT Γ-point phonons, permittivity and Born charges with their ground state (32 atoms, 32 k-points, further k-points of its own for the field's response): 40 s on 16 vCPUs (AMD EPYC).", "pydefect, finite-size charge corrections, 54 runs: 1 to 4 s each on 4 vCPUs, summing to 2.0 min.", "Its runs, timed or not, include those on the perfect crystal, and the semilocal search for the defect's structures."]}}